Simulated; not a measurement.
{"formula": "Ir2S3", "space_group": "Pbcn", "property": "point defect", "of": {"defect": "P on S's site", "site": ["S", "4c", 0, 0.5452, 0.25]}, "method": {"name": "HSE06 supercell at one k-point, with the atoms held where r²SCAN left them after a search in PBEsol, and corrected for its size", "program": "VASP 6.6.1, with our DFT code for the band gap and the permittivities, our DFT code for the step to the valence-band top, and pydefect 0.10.1 for the correction", "known_error": "Only two deep acceptors' levels were checked, which were 0.06 and 0.13 eV deeper than measured. Any check of this hybrid's levels against measurement, here or in the notes, used r²SCAN's step from the supercell's highest filled level to the valence-band top. None was repeated with the hybrid's own step, which is used here. That step is calculated in our DFT code, and is taken to be the same in VASP."}, "notes": ["This method can miss carriers that trap themselves on low-spin Co in its oxides, so it may miss one on Ir here, and a shallow level may in truth be deep.", "Only the nearest neighbours are listed, so longer bonds may be left out.", "A shallow level's depth isn't the hybrid's own, since the model takes its mass and permittivity from the study in r²SCAN."], "caution": "Some of these results are doubtful; see the notes after them.", "structure": {"cell": {"a": 8.502, "b": 6.027, "c": 6.167}, "sites": [["Ir", "8d", 0.1078, 0.2493, 0.0297], ["S", "4c", 0, 0.5452, 0.25], ["S", "8d", 0.1502, 0.1093, 0.391]], "relaxed_in": "r²SCAN", "starting_structure": "a calculated one from the Materials Project"}, "values": {"host_band_gap_eV": 1.78, "stable_charges": [0, -1], "transition_levels": [{"charges": "0/-1", "above_valence_band_eV": 0.04, "below_conduction_band_eV": 1.74, "kind": "shallow acceptor"}]}, "ground_state": {"method": "r²SCAN", "program": "our DFT code", "energy_above_hull_meV_per_atom": 0, "magnetic_order": "none"}, "notes_on_the_results": {"notes": ["Charges from +1 to −1 were calculated, in a supercell of 80 atoms whose images lie 12.1 Å apart. There, at one mean-value k-point, away from Γ, VASP relaxed seven defect structures with PBEsol, and then, with r²SCAN, the best at each charge that the defect held. A relaxation stops, often at its first step in the second functional, once it is predicted to gain under 4 meV more in the first or 8 meV in the second, and that gain is counted. One that runs out of steps may have up to 50 meV left. The size correction (after Kumagai and Oba) uses a static permittivity of 16.7 to 18.4 by axis. Of two sites it is on the one that is lowest at a charge of −1, by 0.02 eV in PBEsol. Its other charges were started only there, and on another site its levels may differ.", "VASP then ran HSE06 on two of the defect's structures and on the perfect cell, with the atoms held. Those are the states that were stable in r²SCAN or might become so, and the hybrid hasn't tested any other charge. The valence-band top is the perfect cell's highest level, moved by HSE06's own step from its k-point to the true top, and the gap of 1.8 eV is HSE06's by our DFT code. These values leave out spin–orbit coupling, which narrows the ground state's gap by 0.04 eV. The step from the perfect cell's highest filled level to the valence-band top is 0.34 eV, by two HSE06 runs in our DFT code on r²SCAN's structures: the perfect supercell at its one k-point, and the crystal's own cell on a k-mesh. Having only one k-point shifts that level, usually downwards through the exact exchange, and counting the step from it cancels that error.", "As the Fermi level rises through the gap, the defect's charge goes from 0 to −1. (0/−1) is shallow: no deeper state of its hole was found, and a hydrogen-like model with a calculated band mass of 0.85 free-electron masses binds it by roughly 0.037 eV. No positive state was found to be stable in the gap.", "Counting from the valence-band top, the study from r²SCAN's energies, in the same gap, has (0/−1) shallow, about 0.037 eV from the valence-band top by a hydrogen-like model.", "At a charge of −1, it has 4 Ir at 2.30 to 2.39 Å, where S had 4 Ir at 2.31 to 2.42 Å.", "Another form of this crystal is 1 meV per atom lower, so this one may be unstable to a distortion that this supercell can't hold.", "The remaining notes are on the crystal's structure and ground state.", "At its size, the gap in r²SCAN is typically 20 to 40% too narrow, by our tests, and can be under half the real one."]}, "run_times": {"this_property": ["Our DFT code, r²SCAN single point (20 atoms, 36 k-points): 16 s on 4 vCPUs (AMD EPYC).", "Our DFT code, HSE06 single point with band energies (20 atoms, 64 k-points, bands at 3 k-points): 4.0 min on 16 vCPUs (AMD EPYC).", "Our DFT code, r²SCAN single point with band energies (20 atoms, 64 k-points, bands at 4 k-points): 18 s on 4 vCPUs (AMD EPYC).", "Our DFT code, r²SCAN DFPT Γ-point phonons, permittivity and Born charges with their ground state (20 atoms, 72 k-points, further k-points of its own for the field's response): 2.4 min on 16 vCPUs (AMD EPYC).", "pydefect, finite-size charge corrections, 7 runs: 2 to 3 s each on 4 vCPUs, summing to 16 s.", "Our DFT code, HSE06 single point of the perfect supercell for the step to the valence-band top (80 atoms, 1 k-point): 42 s on 16 vCPUs (Intel Xeon).", "Our DFT code, HSE06 single point with band edges for the step to the valence-band top (20 atoms, 48 k-points): 38 s on 16 vCPUs (Intel Xeon).", "Its runs, timed or not, include those on the perfect crystal, and the semilocal search for the defect's structures."]}}